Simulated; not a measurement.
{"step": "CH2C(CH)C(CH2)CH2* → CH2C(C)C(CH2)CH2* + H*", "face": "RuAl(100)", "about": "Part of a network of reactions for the thermal atomic layer deposition of RuAl on itself. The slab was cut from the crystal at rev-vdW-DF2's lattice (a = 2.993 Å), and is 8.8 Å thick, with its lowest 57% of atoms held and Al outermost. In rev-vdW-DF2 it had the lowest surface energy of 8 endings of 5 low-index faces that aren't polar, each in its smallest cell, at chemical potentials midway between those of the film's equilibria with its two neighbouring solids. In rev-vdW-DF2's tests of this slab with Cl, CO and an adatom, a finer k-mesh than the energies' moved an energy of adsorption by up to 0.02 eV (0.9%), a wider cell (where the site was the same) by 0.02 eV (0.9%), and more held layers by 0.02 eV (1.2%), where the percentages are of those energies' mean size.", "method": "Plane-wave PAW DFT in our DFT code. rev-vdW-DF2 made the structures and vibrations, from starts that learned potentials proposed, and r²SCAN+rVV10, optB88-vdW and RPBE are single points on those structures. optB88-vdW is close kin to rev-vdW-DF2, so their agreement shows little, and RPBE has no dispersion, so it binds large fragments too weakly. A star marks what is adsorbed. Each fragment is alone in its cell on a clean face, where a film that grows is crowded and rough. Energies are electronic, with no zero-point energy unless they say so. The slab is Al48Ru36, with its lowest 48 atoms held, in a cell of 1.07 nm² by 27.5 Å, with a dipole correction. Its k-mesh is 2×2 shifted for structures and 3×3 for energies, which are extrapolated from a Gaussian smearing of 0.2 eV. Each energy had a search for lower electronic states. rev-vdW-DF2's also tested for a magnet, and the other methods have spin only where it found one. Wavenumbers are with the slab held still, so by the reduced mass the stretch of a bond to one of its atoms is too low, by up to about half where that atom is much the lighter. Reactants and products are each at their lowest found, and apart, from runs that aren't among those timed here. Atoms count as bonded within 1.22 times the sum of their covalent radii plus 0.1 Å, and hollows of different stacking aren't told apart.", "search": "The learned potential PET-MAD began 18 scans and 40 guesses with the bonds half made, and refined the lowest, which it also tried at 24 other places. Another learned potential climbed from 32 copies of the lowest tops. DFT tried 3 of the lowest paths, and a lower one may exist. Moves between sites and conformers are taken to be faster than the step. One calculator jumped between all these structures, which is the likely cause of any warning on its trajectory's energy.", "known_errors": ["Against 15 barriers of small molecules on Ru, Rh, Ir and NiAl, derived from measurements (three are those of functionals that match molecular beams, one of them RPBE), the mean absolute error was 0.41 eV (46% of the mean size) in rev-vdW-DF2, 0.50 (55%) in r²SCAN+rVV10, 0.35 (39%) in optB88-vdW and 0.16 (18%) in RPBE. On average rev-vdW-DF2 put the 7 from the gas 0.56 eV (77%) too low, the 5 splittings on the surface 0.29 eV (31%) too low and the 3 recombinations 0.28 eV (22%) too high. In rev-vdW-DF2, 29 differences between them of over 0.2 eV (0.87 on average) were 58% off, and 86% had the right sign. So rev-vdW-DF2 missed our pass mark (0.2 eV and 25%, with differences under 50% off and 85% right in sign). RPBE met it. Trends between faces are barely tested. No measured case had a halogen, a precursor or a large ligand, or was on Mo or a silicide.", "A random 162 steps were searched again on PET-MAD alone, about three times as hard and from another seed. In rev-vdW-DF2 its top was over 0.1 eV lower (about 14% of a typical barrier) in 24, and that much higher in 11. Only 10 of the lower ones were converged saddles that lead to the products, and those were at most 0.5 eV lower.", "As a test of the program alone, VASP made r²SCAN+rVV10 single points on the same structures for 1099 steps of smaller fragments without spin. Its barriers differed from our DFT code's by a mean 0.004 eV (0.6% of their mean size), and by at most 0.03."], "outcome": "The top is a saddle that was converged on DFT's forces, with a negative curvature along its mode. DFT relaxations from its two sides gave the structures before and after it. Those could stop at 0.05 eV/Å, so either may be a shelf and no true minimum.", "top_above_the_reactants_eV": {"rev-vdW-DF2": 1.35, "r²SCAN+rVV10": 1.13, "optB88-vdW": 1.54, "RPBE": 1.63, "range": "0.50 eV, 35% of their mean size (0.41 eV without RPBE)"}, "reaction_energy_eV": {"rev-vdW-DF2": 0.66, "r²SCAN+rVV10": 0.62, "optB88-vdW": 0.72, "RPBE": 0.83, "range": "0.21 eV, 30% of their mean size (0.10 eV without RPBE)", "signs": "agree"}, "rates": {"about": "By transition-state theory, at kT/h over the highest in free energy of the top and the two sides, with no tunnelling, diffusion or count of equivalent paths. Where two fragments meet, a constant is per site, and is to be multiplied by both coverages. The adsorbate's atoms vibrate harmonically on a rigid slab, with imaginary modes and those under 50 cm⁻¹ raised to that, which understates the entropy of what is loosely bound.", "°C": [200, 300, 400], "forward": {"rev-vdW-DF2_zero_point_change_to_the_top_eV": -0.16, "rev-vdW-DF2_prefactor_over_the_top_at_300_°C_per_s": "1.2e+13", "log10_rate_constant_per_s": {"rev-vdW-DF2": [0.3, 2.6, 4.2], "r²SCAN+rVV10": [2.6, 4.5, 5.9], "optB88-vdW": [-1.7, 1.0, 2.8], "RPBE": [-2.7, 0.2, 2.2], "range": [5.3, 4.3, 3.7], "range_without_RPBE": [4.3, 3.5, 3.1]}}, "backward": {"rev-vdW-DF2_zero_point_change_to_the_top_eV": -0.03, "rev-vdW-DF2_prefactor_over_the_top_at_300_°C_per_s": "5.1e+12", "log10_rate_constant_per_s": {"rev-vdW-DF2": [5.6, 6.9, 7.8], "r²SCAN+rVV10": [7.5, 8.4, 9.1], "optB88-vdW": [4.3, 5.8, 6.9], "RPBE": [4.5, 5.9, 7.0], "range": [3.2, 2.6, 2.2], "range_without_RPBE": [3.2, 2.6, 2.2]}}}, "in_rev-vdW-DF2": {"apart": {"CH2C(CH)C(CH2)CH2*": "C to 1 Al (×4)", "CH2C(C)C(CH2)CH2*": "C to 2 Al and 2 Ru; C to 1 Al (×4)", "H*": "H to 1 Al"}, "along_the_path": {"before": {"eV_against_the_top_on_the_structures_mesh": -1.27, "parting_C1–H2_Å": 1.11, "bonded": "C to 1 Al (×4)"}, "top": {"eV_against_the_top_on_the_structures_mesh": 0.0, "parting_C1–H2_Å": 1.48, "bonded": "C to 2 Al and 2 Ru; H to 1 Ru; C to 1 Al (×4)"}, "after": {"eV_against_the_top_on_the_structures_mesh": -0.45, "parting_C1–H2_Å": 2.42, "bonded": "C to 2 Al and 2 Ru; H to 1 Ru; C to 1 Al (×4)"}}, "at_the_top": {"bonds_to_the_slab_Å": {"C1–Al(s)": [1.87, 2.13], "C1–Ru(s)": [2.28, 2.29], "H2–Ru(s)": [1.71], "C3–Al(s)": [2.25], "C4–Al(s)": [2.22], "C8–Al(s)": [2.13], "C11–Al(s)": [2.23]}, "own_bonds_Å": {"C1–C3": 1.44, "C3–C4": 1.41, "C3–C7": 1.49, "C7–C8": 1.45, "C7–C11": 1.41}, "bader_charge_e": -2.62, "bader_charges_e": {"C1": -1.19, "C3": -0.1, "C4": -0.39, "C7": -0.03, "C8": -0.5, "C11": -0.42}, "work_function_eV": {"clean": 3.36, "with_it": 3.42}, "d_band_centre_of_the_bonded_atoms_when_clean_eV": -1.24, "largest_move_of_a_slab_atom_Å": 0.47, "wavenumbers_cm-1": "765i 140 149 163 254 273 297 308 366 426 438 510 561 602 640 652 694 725 748 775 812 889 971 1010 1025 1187 1275 1321 1326 1415 1439 1459 1695 2974 3019 3025 3042 3107 3118", "structure_Å": "C1 0.00 0.00 0.75; H2 -1.18 0.90 0.80; C3 0.78 0.33 1.91; C4 0.83 1.65 2.41; H5 1.53 1.91 3.21; H6 -0.09 2.25 2.38; C7 1.82 -0.68 2.26; C8 1.49 -2.08 2.23; H9 2.21 -2.70 2.78; H10 0.46 -2.31 2.52; C11 3.15 -0.22 2.35; H12 3.91 -0.91 2.73; H13 3.33 0.83 2.55; Ru(s) -1.21 1.05 -0.89; Ru(s) 1.13 -0.54 -1.16; Al(s) -1.05 -1.42 0.13; Al(s) 1.04 1.78 0.21; Al(s) 1.60 -2.64 0.18; Al(s) 3.32 -0.16 0.12"}}, "run_times": ["a search for a fragment's poses with the learned potential PET-MAD (97 atoms): 461 s on 16 vCPUs (AMD EPYC).", "a search for a step's saddles with the learned potential PET-MAD (97 atoms): 839 s on 16 vCPUs (AMD EPYC).", "rev-vdW-DF2 search for a saddle and its ends in our DFT code, with the learned potential PET-MAD choosing the steps, 2 runs (97 atoms): 490 to 631 s each on 16 vCPUs (AMD EPYC).", "rev-vdW-DF2 relaxation of a slab in our DFT code (84 atoms): 28 s on 16 vCPUs (AMD EPYC).", "rev-vdW-DF2 single point on a slab in our DFT code, with a search for lower electronic states, 3 runs (84 to 97 atoms): 16 to 355 s each on 16 vCPUs (AMD EPYC).", "r²SCAN+rVV10 single point on a slab in our DFT code, with a search for lower electronic states, 2 runs (84 to 97 atoms): 105 to 180 s each on 16 vCPUs (AMD EPYC).", "optB88-vdW single point on a slab in our DFT code, with a search for lower electronic states, 2 runs (84 to 97 atoms): 30 to 74 s each on 16 vCPUs (AMD EPYC).", "RPBE single point on a slab in our DFT code, with a search for lower electronic states, 2 runs (84 to 97 atoms): 25 to 62 s each on 16 vCPUs (AMD EPYC).", "searches for saddles and their ends with a learned potential, and not DFT (97 atoms): 21 s on one shared H100.", "rev-vdW-DF2 force constants of an adsorbate by finite differences in our DFT code, 3 runs (97 atoms): 455 to 540 s each on 16 vCPUs (AMD EPYC)."]}